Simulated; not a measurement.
{"formula": "CdTc2O8", "space_group": "P-3m1", "property": "relaxed structure and formation energy", "method": {"name": "r²SCAN+rVV10", "program": "dft", "known_error": "On layered crystals in our tests, it missed measured formation enthalpies by 0.08 eV per atom and volumes by 1.9% on average. Its competing phases and elements may have used any of our builds. Put on one zero, their energies agreed within 0.13 meV per atom in nine of ten, but about one magnetic run in fifty ended in another state."}, "notes": ["A learned potential took the relaxation's first steps, and DFT finished it. No distortion of lower symmetry was looked for, except any that an order of spins or orbitals brings, so the crystal may be unstable against one.", "The hull is built from a list of measured and predicted phases of these elements, in the same method. Most of those were relaxed by a learned potential and then loosely by DFT, which in a few left the potential's cell as it was.", "In our tests the cohesive energies of 22 transition metals missed by 0.4 eV per atom on average, and a compound carries its elements' errors in proportion.", "The density takes Tc's mass number as 98.", "A label such as O1 counts that element's sites, in the structure's order.", "The formation energy is relative to hcp Cd, hcp Tc and O₂ molecules.", "Our list of phases has no other structure of this formula, so none was compared.", "Technetium has no stable isotope, so this crystal is radioactive.", "The gap in r²SCAN+rVV10 is typically 20 to 30% too narrow, by our tests."], "values": {"formation_energy_eV_per_atom": -1.491, "energy_above_hull_meV_per_atom": 0, "cohesive_energy_eV_per_atom": 4.89, "band_gap_eV": 3.66, "gap_is_direct": false, "least_direct_gap_eV": 3.69, "density_g_per_cm3": 4.46, "volume_Å3_per_atom": 14.76, "magnetic_order": "none", "dimensions_of_bonding": 2, "is_polar": false, "nearest_neighbours_Å": {"Tc–O": 1.69, "Cd–O": 2.25}, "neighbours": {"Cd": "6 O at 2.25 Å [CdO₆ octahedron, angles 85 to 95°]", "Tc": "4 O (1 at 1.69 and 3 at 1.72 Å) [TcO₄ tetrahedron]", "O1": "1 Tc at 1.69 Å", "O2": "1 Tc at 1.72 Å and 1 Cd at 2.25 Å (Tc–O–Cd 166°)"}, "shortest_distances_of_other_pairs_Å": {"Tc–Tc": 3.88, "Cd–Tc": 3.94}, "lowest_mixture_of_other_formulas": [{"formula": "Tc2O7", "space_group": "Pbca", "share_of_atoms": 0.818, "formation_energy_eV_per_atom": -1.387, "structure_is_from": "the Materials Project"}, {"formula": "CdO", "space_group": "Fm-3m", "share_of_atoms": 0.182, "formation_energy_eV_per_atom": -1.313, "structure_is_from": "the Materials Project"}], "energy_above_that_mixture_meV_per_atom": -117}, "structure": {"cell": {"a": 6.16, "c": 4.941}, "sites": [["Cd", "1a", 0, 0, 0], ["Tc", "2d", "1/3", "2/3", 0.344], ["O", "2d", "1/3", "2/3", 0.6859], ["O", "6i", 0.1798, 0.8202, 0.2388]], "relaxed_in": "r²SCAN+rVV10", "before_relaxation": {"source": "a calculated one from the Open Quantum Materials Database", "space_group": "P-3m1", "cell": {"a": 6.076, "c": 5.482}, "sites": [["Cd", "1a", 0, 0, 0], ["Tc", "2d", "1/3", "2/3", 0.328], ["O", "2d", "1/3", "2/3", 0.6405], ["O", "6i", 0.1762, 0.8238, 0.229]]}}, "notes_on_the_results": {"notes": ["Through its 6 O, Cd shares corners with 6 Tc. Through its 4 O, Tc shares corners with 3 Cd.", "The strongest bonds, judged by their lengths, form layers, and the shortest contact between those is O–O at 3.11 Å.", "No moments survive from a start with parallel spins.", "The band gap is indirect, from a point near k = (0, 0.18, 0.33) to a point near k = (0.19, 0.03, 0.48). At their nearest, the two edges' k-points lie 0.25 Å⁻¹ apart. The least direct gap lies at a point near k = (0, 0.25, 0.44). Here k is in the reciprocal axes of the conventional cell."]}, "run_times": {"relaxation_and_ground_state": ["The learned potential PET-MAD, first guess at the structure, which DFT may not use (11 atoms): 20 s on 4 vCPUs (AMD EPYC).", "r²SCAN+rVV10 single point (11 atoms, 80 k-points, spin-polarised): 8 s on 4 vCPUs (AMD EPYC).", "r²SCAN+rVV10 relaxation, 2 runs (11 atoms, 80 k-points): 8 s (2 steps) and 29 s (9 steps) on 4 vCPUs (Intel Xeon).", "r²SCAN+rVV10 relaxation (11 atoms, 252 k-points, 2 steps): 7 s on 16 vCPUs (AMD EPYC).", "r²SCAN+rVV10 single point with band energies, 2 runs (11 atoms, 80 k-points): 12 s (bands at 49 k-points) and 15 s (bands at 70 k-points) on 4 vCPUs.", "Together these used 8.0 vCPU-minutes."]}}